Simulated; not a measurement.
{"material": "amorphous Sc₀.₇Zr₀.₃O₁.₂N₀.₃ on GaN", "family": "amorphous insulators on GaN and silicon carbide", "design": {"channel": "GaN", "host": "Sc", "guest": "Zr", "share": 0.3, "nitrogen": 0.2}, "what": "one cell of amorphous Sc₀.₇Zr₀.₃O₁.₂N₀.₃", "formula": "Sc28Zr12N12O48", "method": "Quenched from the melt with the learned potential PET-MAD, which also gave the vibrations, and relaxed with its cell in r²SCAN (our DFT code). The gap with vibrations is from one snapshot, so its difference from the gap at rest is noisy. A gap is at Γ. It passes over one filled level for every 20 anions, and up to as many empty ones that are spread over fewer than ten atoms. The optical permittivity is from r²SCAN in VASP.", "check_against_measurements": {"summary": "Barriers for holes were compared with 18 photoemission values from three groups, mostly of simple oxides on GaN. A change of insulator within one group's values was 0.63 eV off, against 1.03 eV for predicting no change, but among the metal oxides alone it was hardly better than predicting no change. Barriers for electrons failed the same check (1.6 eV off, no better than no change), and oxynitrides, the interface's own dipole and the other properties are unchecked.", "properties": {"barrier for holes": {"bar": "missed, with an error in a change of 0.63 eV, where 0.5 was allowed and predicting no change gives 1.03", "least_change_taken_as_resolved": "0.65 eV"}}, "failed": {"barrier for electrons": "an error in a change of 1.63 eV, against a bar of 0.50 and 1.60 for predicting no change"}}, "known_limit": "Against 12 measured cases on GaN and SiC, ten of this method's conduction edges were within about 0.8 eV, as often high as low. MgO's was about 3 eV too low, and that of an oxide of Al and Ti 1.5 eV too high. So a change in the barrier for electrons between insulators was no better than predicting none.", "caveats": ["By our own rule, a cell is partly crystallised if its cations' strongest Bragg peak is over half a perfect crystal's. Glassy ones have 0.15 to 0.4 of it, and some lie between.", "The hybrid's gaps of these glasses can miss those of real films by about 2 eV either way. Silica's is 9.9 eV against a measured 8.9 (Afanas'ev and Stesmans, 2000), and MgO's barriers on GaN are 2.3 eV for holes and 0.1 for electrons, against a measured 1.2 and 2.8 (Supardan and colleagues, 2019)."], "quench_ps": 14.4, "partly_crystallised": true, "density_g_cm3": 4.43, "optical_permittivity_zz": 5.264, "gap_ev": {"r2scan": 3.155, "hse06": 4.03, "dielectric_dependent_pbe0": 4.3, "dielectric_dependent_pbe0_with_vibrations": 3.976}, "cations": {"Sc": {"anions_around": 6.321, "median_bond_angstrom": 2.157}, "Zr": {"anions_around": 6.417, "median_bond_angstrom": 2.174}}, "largest_force_left_ev_angstrom": 0.021, "structure_from_learned_potential": {"lattice_angstrom": [[10.953, 0.0, 0.0], [0.0, 10.953, 0.0], [0.0, 0.0, 10.953]], "sites_fractional": [["Sc", 0.0919, 0.8304, 0.3511], ["O", 0.0425, 0.9611, 0.7702], ["N", 0.1276, 0.7219, 0.7002], ["Zr", 0.7965, 0.7316, 0.5258], ["Sc", 0.0705, 0.0841, 0.1728], ["Sc", 0.521, 0.165, 0.1073], ["Zr", 0.279, 0.5929, 0.2909], ["Sc", 0.6457, 0.1726, 0.3998], ["O", 0.1981, 0.7546, 0.2056], ["N", 0.4572, 0.6066, 0.206], ["O", 0.3819, 0.178, 0.0026], ["Sc", 0.658, 0.4184, 0.9613], ["O", 0.5697, 0.0383, 0.6824], ["Zr", 0.1676, 0.3062, 0.7], ["N", 0.3131, 0.1526, 0.4466], ["Sc", 0.8902, 0.4701, 0.7709], ["Sc", 0.3802, 0.9941, 0.3463], ["N", 0.0448, 0.2019, 0.5975], ["Sc", 0.9314, 0.0455, 0.6414], ["Zr", 0.6866, 0.9388, 0.7755], ["O", 0.2559, 0.502, 0.1143], ["O", 0.6358, 0.0319, 0.9569], ["Zr", 0.2863, 0.859, 0.0836], ["O", 0.3575, 0.9194, 0.5504], ["Zr", 0.5585, 0.4415, 0.2195], ["Sc", 0.9645, 0.7869, 0.7767], ["O", 0.7674, 0.5525, 0.8877], ["O", 0.9695, 0.9333, 0.2571], ["Sc", 0.0799, 0.6072, 0.5445], ["Sc", 0.8874, 0.5436, 0.2997], ["Sc", 0.7937, 0.9261, 0.2665], ["O", 0.5955, 0.3093, 0.8176], ["Zr", 0.2004, 0.8936, 0.648], ["O", 0.2066, 0.6891, 0.4413], ["Sc", 0.1008, 0.3699, 0.2724], ["Sc", 0.1527, 0.0706, 0.8741], ["O", 0.0748, 0.4714, 0.6947], ["Sc", 0.4616, 0.4233, 0.756], ["O", 0.7978, 0.375, 0.6313], ["N", 0.0015, 0.2048, 0.3349], ["Sc", 0.7775, 0.1615, 0.9527], ["N", 0.1526, 0.2629, 0.1281], ["O", 0.0853, 0.5575, 0.2597], ["O", 0.9038, 0.676, 0.1788], ["O", 0.1685, 0.983, 0.0347], ["Zr", 0.2855, 0.328, 0.0123], ["Sc", 0.1624, 0.5895, 0.836], ["O", 0.0398, 0.5007, 0.9461], ["O", 0.9613, 0.7209, 0.4482], ["N", 0.27, 0.0461, 0.7387], ["O", 0.5064, 0.2523, 0.2756], ["O", 0.6898, 0.8079, 0.1593], ["Sc", 0.6446, 0.6426, 0.7749], ["O", 0.571, 0.2745, 0.543], ["O", 0.5318, 0.5547, 0.8885], ["Sc", 0.5408, 0.8834, 0.5212], ["Sc", 0.396, 0.5915, 0.0162], ["O", 0.7984, 0.0946, 0.7768], ["O", 0.6265, 0.7883, 0.6568], ["O", 0.4754, 0.3962, 0.0601], ["O", 0.4688, 0.813, 0.3691], ["N", 0.9243, 0.1498, 0.063], ["O", 0.722, 0.0893, 0.2513], ["O", 0.5314, 0.0432, 0.4403], ["O", 0.9321, 0.3975, 0.1715], ["O", 0.698, 0.5253, 0.1277], ["Sc", 0.5714, 0.8856, 0.0432], ["O", 0.7939, 0.1409, 0.5321], ["Sc", 0.5945, 0.71, 0.2978], ["Sc", 0.3975, 0.1029, 0.62], ["O", 0.076, 0.9485, 0.5189], ["Sc", 0.6567, 0.4555, 0.5068], ["N", 0.7244, 0.6059, 0.4086], ["Sc", 0.6873, 0.2233, 0.6794], ["O", 0.3062, 0.4711, 0.864], ["O", 0.9836, 0.458, 0.4461], ["O", 0.2222, 0.7012, 0.9756], ["Sc", 0.1337, 0.1107, 0.4415], ["O", 0.4321, 0.7875, 0.9947], ["O", 0.8517, 0.6369, 0.6818], ["Zr", 0.9162, 0.2903, 0.4885], ["O", 0.5064, 0.4648, 0.3995], ["O", 0.1989, 0.985, 0.2974], ["O", 0.2551, 0.4248, 0.3738], ["N", 0.1433, 0.2612, 0.8776], ["Zr", 0.0061, 0.3191, 0.0052], ["O", 0.6835, 0.2662, 0.0785], ["N", 0.9532, 0.7313, 0.9479], ["Sc", 0.0732, 0.6361, 0.0871], ["O", 0.6797, 0.7936, 0.9022], ["O", 0.8469, 0.3267, 0.8897], ["Sc", 0.8349, 0.2408, 0.2127], ["O", 0.5713, 0.5283, 0.6512], ["O", 0.4396, 0.9761, 0.156], ["N", 0.3442, 0.3211, 0.6406], ["Zr", 0.3874, 0.3221, 0.4556], ["O", 0.713, 0.8605, 0.418], ["O", 0.7537, 0.3373, 0.3613], ["Zr", 0.7987, 0.6849, 0.027], ["O", 0.8364, 0.8855, 0.6678]]}, "structure_after_r2scan": {"lattice_angstrom": [[10.571, 0.349, -0.591], [0.349, 10.938, -0.547], [-0.591, -0.547, 10.734]], "sites_fractional": [["Sc", 0.0658, 0.793, 0.3719], ["O", 0.1028, 0.9814, 0.7692], ["N", 0.1386, 0.7248, 0.7333], ["Zr", 0.7634, 0.7281, 0.5162], ["Sc", 0.0547, 0.0447, 0.1679], ["Sc", 0.5428, 0.1676, 0.0636], ["Zr", 0.3088, 0.593, 0.3493], ["Sc", 0.627, 0.1824, 0.3612], ["O", 0.1974, 0.7401, 0.2475], ["N", 0.448, 0.6048, 0.2186], ["O", 0.3915, 0.1954, 0.9331], ["Sc", 0.6729, 0.4392, 0.9665], ["O", 0.5782, 0.0507, 0.6459], ["Zr", 0.1644, 0.3129, 0.7199], ["N", 0.2595, 0.2386, 0.3909], ["Sc", 0.8696, 0.4731, 0.7605], ["Sc", 0.3414, 0.1361, 0.2461], ["N", 0.0572, 0.1896, 0.5964], ["Sc", 0.9609, 0.0351, 0.6366], ["Zr", 0.6948, 0.9301, 0.7511], ["O", 0.2527, 0.459, 0.2001], ["O", 0.6244, 0.0469, 0.9153], ["Zr", 0.2985, 0.8435, 0.1532], ["O", 0.329, 0.999, 0.5662], ["Zr", 0.5641, 0.4528, 0.2306], ["Sc", 0.0239, 0.8398, 0.8438], ["O", 0.7561, 0.5657, 0.8806], ["O", 0.967, 0.9138, 0.2542], ["Sc", 0.1001, 0.5896, 0.5503], ["Sc", 0.8854, 0.5399, 0.3071], ["Sc", 0.7845, 0.9428, 0.2721], ["O", 0.6131, 0.2943, 0.8106], ["Zr", 0.2267, 0.8669, 0.6605], ["O", 0.2278, 0.729, 0.4978], ["Sc", 0.121, 0.3546, 0.2995], ["Sc", 0.2406, 0.0615, 0.9364], ["O", 0.0504, 0.4793, 0.7095], ["Sc", 0.4553, 0.4092, 0.7812], ["O", 0.7984, 0.3547, 0.621], ["N", 0.9979, 0.1802, 0.3229], ["Sc", 0.7665, 0.1773, 0.9184], ["N", 0.1889, 0.2181, 0.1199], ["O", 0.0987, 0.571, 0.3277], ["O", 0.9176, 0.6583, 0.1821], ["O", 0.155, 0.9329, 0.0269], ["Zr", 0.2841, 0.346, 0.0246], ["Sc", 0.1373, 0.5944, 0.8633], ["O", 0.0988, 0.4596, 0.994], ["O", 0.9429, 0.6978, 0.4633], ["N", 0.3672, 0.9402, 0.8147], ["O", 0.4874, 0.2606, 0.2236], ["O", 0.7056, 0.8283, 0.1376], ["Sc", 0.6112, 0.6455, 0.7522], ["O", 0.5743, 0.2848, 0.5169], ["O", 0.5236, 0.5675, 0.8823], ["Sc", 0.4935, 0.9371, 0.475], ["Sc", 0.4113, 0.5983, 0.0222], ["O", 0.812, 0.0896, 0.7543], ["O", 0.6043, 0.8014, 0.621], ["O", 0.475, 0.4133, 0.0413], ["O", 0.4344, 0.8327, 0.319], ["N", 0.9198, 0.1387, 0.0437], ["O", 0.7056, 0.0979, 0.2091], ["O", 0.4913, 0.0743, 0.3747], ["O", 0.9487, 0.3879, 0.1776], ["O", 0.6885, 0.5535, 0.1248], ["Sc", 0.5097, 0.9017, 0.9604], ["O", 0.7921, 0.1233, 0.4938], ["Sc", 0.5878, 0.7359, 0.2474], ["Sc", 0.4214, 0.1, 0.7363], ["O", 0.0757, 0.9361, 0.5163], ["Sc", 0.6537, 0.4632, 0.5147], ["N", 0.6953, 0.5972, 0.3817], ["Sc", 0.6915, 0.2084, 0.6478], ["O", 0.288, 0.4574, 0.8618], ["O", 0.9861, 0.4344, 0.4468], ["O", 0.2363, 0.6763, 0.0241], ["Sc", 0.1713, 0.0937, 0.4541], ["O", 0.4599, 0.7765, 0.0655], ["O", 0.7587, 0.5933, 0.6432], ["Zr", 0.9192, 0.2691, 0.4773], ["O", 0.4729, 0.4671, 0.3981], ["O", 0.2246, 0.9983, 0.2764], ["O", 0.2555, 0.4864, 0.5022], ["N", 0.1468, 0.2319, 0.8718], ["Zr", 0.017, 0.2878, 0.0041], ["O", 0.6885, 0.2851, 0.0658], ["N", 0.9737, 0.7006, 0.9432], ["Sc", 0.0943, 0.6043, 0.1306], ["O", 0.6654, 0.802, 0.8748], ["O", 0.853, 0.3425, 0.8912], ["Sc", 0.8381, 0.2379, 0.1979], ["O", 0.5223, 0.5011, 0.6467], ["O", 0.4118, 0.0201, 0.088], ["N", 0.3478, 0.2732, 0.6698], ["Zr", 0.3815, 0.3404, 0.5011], ["O", 0.6904, 0.862, 0.3986], ["O", 0.7367, 0.3409, 0.3443], ["Zr", 0.8081, 0.7, 0.0227], ["O", 0.8634, 0.8604, 0.6931]]}, "run_times": ["r²SCAN and HSE06 on the channel's crystal in our DFT code (4 atoms): 11 s on 16 vCPUs (Intel Xeon).", "melt, quench and vibrations of the glass with PET-MAD, 6 runs (100 atoms): 1,825 to 1,915 s each on 4 vCPUs (AMD EPYC).", "r²SCAN relaxation of the glass in our DFT code, 6 runs (100 atoms): 185 to 1,062 s each on 16 vCPUs (AMD EPYC, Intel Xeon).", "levels of the glass in our DFT code, once with HSE06 and twice with dielectric-dependent PBE0, 6 runs (100 atoms): 205 to 370 s each on 16 vCPUs (AMD EPYC, Intel Xeon).", "melt and quench of the insulator on the channel with PET-MAD, 10 runs (286 atoms): 1,325 to 2,930 s each on 16 vCPUs (AMD EPYC).", "r²SCAN relaxation of the stack in our DFT code, 10 runs (376 atoms): 359 to 1,018 s each on 16 vCPUs (AMD EPYC, Intel Xeon)."]}